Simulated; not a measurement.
{"title": "Infrared bands before and after a step. H(g) + Br* → HBr(g), at a surface Ge atom on Br-covered Ge(001)-2×1", "sort": "abstraction by a radical", "process": "epitaxy on Ge from the vapour, or its doping, pretreatment or contamination", "equation": "H(g) + Br* → HBr(g)", "surface": "Br-covered Ge(001)-2×1: rows of dimers, eight to a cell. Each dangling bond bears Br. The site is a surface Ge atom. In the equation, * marks a group on the surface.", "molecules": ["atomic hydrogen"], "series": [{"series": "abstraction by a radical, as the crystal changes (reaction: H(g) + Br* → HBr(g); face: (001)-2×1; cover of the other sites: Br)", "what_changes": "the crystal", "here": "Ge, at a surface Ge atom"}, {"series": "abstraction by a radical, as the face changes (reaction: H(g) + Br* → HBr(g); crystal: Ge; cover of the other sites: Br; at a surface Ge atom)", "what_changes": "the face", "here": "(001)-2×1"}], "method": {"structures": "The slab has 7 atomic layers, and was built at the bulk's r²SCAN+rVV10 lattice constants. Its lowest two layers are held, as is the underside's ending of H. The top's reconstruction and cover were chosen, and weren't tested against others. A learned potential (or in a few steps a rule) proposed the step's product, and r²SCAN+rVV10 in our DFT code relaxed it and the surface before the step. Lower forms may exist. The periodic cell is 16.00 by 16.00 Å at 90°, with about 10 Å of vacuum along z. For this record each method relaxed all but the 64 held atoms again, in that same cell, by our quasi-Newton optimiser on VASP's forces, to 0.015 eV/Å unless a doubt says otherwise.", "dft": "Plane-wave PAW DFT in VASP 6.6.1, with a cutoff of 520 eV, the single k-point (0.25, 0.25), Gaussian smearing of 0.02 eV, a dipole correction, and no spin unless a note says so. The slab's Ge has no semicore shells, but for some or all of the atoms that move. A value is r²SCAN+rVV10's unless it names another method.", "vibrations": "Each method's force constants are from central differences of its forces, at ±0.03 Å, or ±0.015 Å for an H on C, N, O, F or another H. Only the atoms whose positions are listed move: the added and the reacting groups, some other groups whose bond to H the step stretches, shortens or turns, and some of the atoms that hold them. The others are held in place, and atoms that a translation of the slab relates share their constants.", "bands": "A band gathers nearby modes with one assignment, and gives their summed intensity and their mean wavenumber, weighted by the intensities of r²SCAN+rVV10's modes. Another method's modes, and those with every moving H replaced by D, are matched by overlap, and left out where that is poor. Modes under 300 cm⁻¹ aren't given, nor the slab's own, nor most that are dark because like groups move out of phase. A band's coupling is the kinetic energy that the held neighbours would have as free masses, as a share of its own. It's stated from 4%, where the band is less sure, and the band is left out from 8%, or from 30% for a ligand's own motion. Some that are given still lie among the slab's own phonons, and would mix with them.", "intensities": "An intensity is the usual double-harmonic one, per mole of cells, for only the named directions of the field. The normal one is from the slope of the whole cell's dipole, so it includes the slab's screening, and is that for a field in the vacuum. That slope is found from the forces in fields of ±0.1 V/Å. No in-plane one is given for a structure with spin, a gap under 0.5 eV or Born charges that failed our checks, where a band that looks weak may be strong for a field along the surface."}, "known_errors": ["Against 31 measured bands of groups on semiconductors, r²SCAN+rVV10's wavenumbers (with anharmonicity for stretches of H, and otherwise harmonic) are a median 0.6% off, or 12 cm⁻¹, with 12 too high. 30 are within 6%, and the worst is 7% off. Of 23 differences of 20 cm⁻¹ or more between like bands, 23 have the right sign, and their median error is 30%. That passed our marks, which were a median of 2.5%, nine in ten within 6%, four signs in five, and differences to 50%.", "Intensities weren't checked on surfaces. In 21 measured bands of 8 small gases, r²SCAN+rVV10's are a median 18% off, and lie between 0.7 and 1.6 times the measured ones, which are themselves unsure by 10 to 20%.", "On 10 structures, letting one more shell of atoms move moved the bands above 1200 cm⁻¹ by a median of under 0.1% (at most 0.9%), and moved or split the lower ones by a median 0.7% (at most 7.4%). The former's intensities of over 10 km/mol changed by a median of under 1% (at most 87%).", "On 10 structures, a cutoff of 800 eV with finer grids (or on a metal a finer k-mesh and semicore shells) moved the bands above 1200 cm⁻¹ by a median 0.4% (at most 0.9%), and moved or split the lower ones by a median 0.2% (at most 2.1%). The former's intensities of over 10 km/mol changed by a median 3% (at most 25%).", "Wavenumbers are unscaled, and are for this one structure at rest, with its periodic images moving in phase. Overtones, Fermi resonances, line widths, temperature, other conformers and sites, and coupling to groups that are held are all left out."], "before_the_step": {"moving_atoms": "GeBr", "modes_given": "0 of 6", "positions_Å": "Ge11 8.74 8.00 14.11; Br159 7.98 8.00 16.28"}, "notes": ["No band is left to give before the step, since every mode is too low, dark, the slab's own, or too strongly coupled to the held atoms.", "No bands were calculated after the step, where the reacting site has only bare atoms."], "run_times": ["r²SCAN+rVV10 relaxation in VASP, after a rough warm-up in PBEsol (160 atoms): 2,863 s on 32 vCPUs (AMD EPYC).", "r²SCAN+rVV10 force constants and dipole derivatives by finite differences in VASP, after a rough warm-up in PBEsol (160 atoms): 6,876 s on 32 vCPUs (AMD EPYC).", "r²SCAN+rVV10 forces in two fields along the normal in VASP, after a rough warm-up in PBEsol (160 atoms): 2,277 s on 32 vCPUs (AMD EPYC).", "rev-vdW-DF2 relaxation in VASP, after a rough warm-up in PBEsol (160 atoms): 1,624 s on 32 vCPUs (AMD EPYC).", "rev-vdW-DF2 force constants and dipole derivatives by finite differences in VASP, after a rough warm-up in PBEsol (160 atoms): 3,231 s on 32 vCPUs (AMD EPYC).", "rev-vdW-DF2 forces in two fields along the normal in VASP, after a rough warm-up in PBEsol (160 atoms): 900 s on 32 vCPUs (AMD EPYC).", "PBEsol relaxation in VASP, after a rough warm-up in PBEsol (160 atoms): 1,727 s on 16 vCPUs (AMD EPYC).", "PBEsol force constants and dipole derivatives by finite differences in VASP, after a rough warm-up in PBEsol (160 atoms): 2,870 s on 16 vCPUs (AMD EPYC).", "PBEsol Born charges by perturbation theory in VASP, after a rough warm-up in PBEsol (160 atoms): 7,897 s on 16 vCPUs (AMD EPYC).", "PBEsol forces in two fields along the normal in VASP, after a rough warm-up in PBEsol (160 atoms): 1,437 s on 16 vCPUs (AMD EPYC)."]}